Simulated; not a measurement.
{"formula": "MnAu8Ga2", "space_group": "P-1", "property": "plasma frequency and Fermi velocity", "method": {"name": "r²SCAN", "program": "The DFT code and BoltzTraP2 26.3.1", "known_error": "In our tests on 28 metals, its plasma frequencies missed the measured ones by 13% in the median and were mostly too high, most of all in the magnets Fe and FeSn, at 1.7 and 2.6 times the measured."}, "notes": ["BoltzTraP2 interpolated the bands from 13163 irreducible k-points. The sums over the Fermi surface are at 300 K, without spin–orbit coupling. The plasma frequency is Drude's, unscreened. All electrons are taken to have one mean free path λ, which isn't calculated. Correlations that make electrons heavier are left out.", "These are the figures of the magnetic order that is given, and can change much with that order.", "The remaining notes are on the crystal's structure and ground state.", "r²SCAN can give a metal moments that are too large, or that the real one lacks, and can choose the wrong order."], "caution": "The crystal's structure or ground state is in some doubt; see the notes after the results.", "structure": {"cell": {"a": 4.853, "b": 6.149, "c": 7.399, "alpha": 109.13, "beta": 106.62, "gamma": 98}, "sites": [["Mn", "1a", 0, 0, 0], ["Au", "2i", 0.1817, 0.962, 0.3792], ["Au", "2i", 0.2124, 0.4402, 0.3359], ["Au", "2i", 0.2895, 0.648, 0.044], ["Au", "2i", 0.3775, 0.8661, 0.7672], ["Ga", "2i", 0.2652, 0.3774, 0.6809]], "relaxed_in": "r²SCAN", "starting_structure": "a calculated one from the Alexandria database"}, "values": {"plasma_frequency_eV": 5.66, "rms_fermi_velocity_1e5_m_per_s": 9.12, "resistivity_times_mean_free_path_1e-16_ohm_m2": 14.8, "lowest_plasma_frequency_eV": 5.41, "highest_plasma_frequency_eV": 5.99, "resistivity_times_mean_free_path_along_best_axis_1e-16_ohm_m2": 13.4, "resistivity_times_mean_free_path_along_worst_axis_1e-16_ohm_m2": 15.7, "spin_polarisation_of_current_percent": 4}, "ground_state": {"method": "r²SCAN", "program": "dft", "energy_above_hull_meV_per_atom": 32, "magnetic_order": "ferromagnetic", "kind_of_order_is_decided_in_this_method": false}, "notes_on_the_results": {"notes": ["The plasma frequency is 5.99 eV at 8° from [110], 5.55 at 18° from [1−1−1] and 5.41 at 19° from the normal to the ab plane, with a root mean square of 5.66.", "The resistivity times λ is 13.4 × 10⁻¹⁶ Ω m² at 6° from [110], 15.5 at 16° from the normal to the ab plane and 15.7 at 25° from [1−10], with a harmonic mean of 14.8.", "The mean plasma frequency is 4.09 eV for the majority spin and 3.91 eV for the minority spin, which add in squares. In these sums the two spins have 0.12 and 0.14 states per eV and atom, with root-mean-square velocities of 9.58 and 8.69 × 10⁵ m/s. With one relaxation time, the current's spin polarisation is 4%, in favour of the majority spin.", "The remaining notes are on the crystal's structure and ground state.", "The magnetic order is undecided, since the lowest states are too close to rank with confidence."]}, "run_times": {"this_property": ["r²SCAN single point with band energies, 55 runs (11 atoms, 560 k-points, spin-polarised): from 77 s to 4.3 min (both of those: bands at 399 k-points) on 16 vCPUs (Intel Xeon), summing to 1.7 h.", "BoltzTraP2, band interpolation and Boltzmann transport, 3 runs (11 atoms): from 23 s (9 bands, 212 irreducible k-points) to 42 s (11 bands, 1,562 irreducible k-points) on 4 vCPUs (AMD EPYC), summing to 90 s.", "BoltzTraP2, band interpolation and Boltzmann transport, 2 runs (11 atoms): 57 s (10 bands, 4,438 irreducible k-points) and 8.8 min (11 bands, 13,163 irreducible k-points) on 32 vCPUs (Intel Xeon).", "Together these used 32 vCPU-hours."]}}